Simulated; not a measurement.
{"formula": "CaIn(BO3)2", "space_group": "R-3", "property": "orbital make-up of the electronic states", "method": {"name": "r²SCAN, with Löwdin's projections of the states", "program": "our DFT code", "known_error": "In our tests on 61 crystals, our DFT code and VASP agreed within 0.05 eV on a centre and 1 point on a share nine times in ten, but another choice of orbitals often changes a share by 10 to 60% of itself, and typically moves a centre by 0.1 eV, or by 0.3 for an early metal's d and 0.7 for a metal's p."}, "notes": ["Our DFT code projects the states on free atoms' orbitals, made orthogonal by Löwdin's method, and our own script averages over energy, so counts and shares are approximate.", "A shell's centre is the mean energy of the middle 80% of its filled states, over all its element's atoms, and its marks are the means around their 10% and 90% points. Its count includes its share of the bonds, so a formally empty shell has one too.", "What a shell has below the lowest energy that is counted, as in the 2s bands of N, O and F, is left out, so its count can be short.", "Energies are from the Fermi level, and states are counted down to −12 eV, or −17 for In 5s. A shell may have gaps between its marks, so its centre is a mean and needn't be a level. Weight in a distant band can pull a mark far out, and the centre too.", "Densities of states are of both spins, and are converged to about 5%, except beside narrow peaks and in dips. Those at the Fermi level are averaged over about 0.1 eV, so beside a steep edge they take in its tail.", "The rest of the states lies in shells that aren't named, such as most elements' outer s, or in no orbital, as between the atoms. Most metals' empty p shells aren't projected on, so their neighbours' counts and shares take in part of that weight.", "The empty d shell of Ca is projected on for the shares, and not for the counts.", "The d shell of Ca is wide enough to take in part of the neighbours' states, so its weight at the Fermi level can be too high.", "These states are calculated without spin–orbit coupling, which would split In 5p.", "The remaining notes are on the crystal's structure and ground state.", "r²SCAN can give a metal moments that are too large, or that the real one lacks, and can choose the wrong order."], "caution": "The crystal's structure or ground state is in some doubt; see the notes after the results.", "structure": {"cell": {"a": 4.917, "c": 16.561}, "sites": [["Ca", "3a", 0, 0, 0], ["In", "3b", 0, 0, 0.5], ["B", "6c", 0, 0, 0.2427], ["O", "18f", 0.0165, 0.2859, 0.2443]], "relaxed_in": "r²SCAN", "starting_structure": "a calculated one from the Alexandria database"}, "values": {"filled_shells": {"In 5s": {"electrons_per_atom": 0.5, "centre_eV": -5.64, "lower_mark_eV": -6.7, "upper_mark_eV": -2.3}, "In 5p": {"electrons_per_atom": 0.7, "centre_eV": -4.03, "lower_mark_eV": -5.9, "upper_mark_eV": -1.5}, "B 2p": {"electrons_per_atom": 1.0, "centre_eV": -4.17, "lower_mark_eV": -5.3, "upper_mark_eV": -2.6}, "O 2p": {"electrons_per_atom": 4.9, "centre_eV": -2.6, "lower_mark_eV": -5.5, "upper_mark_eV": -0.7}}, "states_at_the_fermi_level_per_eV_per_atom": 0.27, "mean_states_per_eV_per_atom_in_ranges_from_the_fermi_level": {"−1.5 to 0 eV": 0.74, "−0.3 to 0 eV": 0.24, "0 to 0.3 eV": 0.28, "0 to 1.5 eV": 0.067}, "shares_at_the_fermi_level_percent": {"O 2p": 95, "Ca 3d": 2, "B 2p": 1, "In 5p": 1, "the rest": 2}, "states_at_the_fermi_level_per_eV_per_atom_of_its_element": {"Ca 3d": 0.04, "In 5s": 0.006, "In 5p": 0.019, "B 2p": 0.011, "O 2p": 0.42}}, "ground_state": {"method": "r²SCAN", "program": "our DFT code", "energy_above_hull_meV_per_atom": 107, "magnetic_order": "ferromagnetic", "kind_of_order_is_decided_in_this_method": false}, "notes_on_the_results": {"notes": ["Within 1.5 eV of the Fermi level the density of states, per eV and atom and averaged over about 0.1 eV, is highest (1.13) at −0.85 eV. It stays above half of that from −2.18 to −0.48 eV, which reaches beyond those 1.5 eV. Within 1.5 eV of the Fermi level it is lowest (0.000) at the upper end of that range.", "The remaining notes are on the crystal's structure and ground state.", "The magnetic order is undecided, since a rougher run with opposed spins, which are slight within the atomic spheres, ended near or below parallel spins and wasn't followed up.", "The crystal's carriers and moments are those of holes in its anions' p bands. A functional without exact exchange spreads such holes too far, and so can a hybrid on the same symmetric structure. A real crystal would probably trap them, on single anions or in bonds between two, and not be a magnetic metal."]}, "run_times": {"this_property": ["Our DFT code, r²SCAN single point with density of states, 2 runs (10 atoms, 9×9×9 k-mesh, 16×16×16 k-mesh for the density of states, spin-polarised): 49 to 78 s each on 16 vCPUs.", "Of these, the runs added for the analysis of the shells (methods run: r²SCAN) used 13 vCPU-minutes.", "Of these, the runs added for the analysis of the Fermi level (methods run: r²SCAN) used 21 vCPU-minutes.", "A calculation may also rest on runs that weren't added for it."]}}